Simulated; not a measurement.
{"formula": "FeCo2Zn", "space_group": "P4/mmm", "property": "magnetocrystalline anisotropy and orbital moments", "method": {"name": "r²SCAN with spin–orbit coupling, in the projected form, by second variation, summed by tetrahedra", "program": "dft", "known_error": "On 20 ferromagnetic metals in our tests, given their measured structures and orders, it had the measured easy direction for 16 and the anisotropy constant within a factor of two for 10, but another order can reverse its sign. r²SCAN has no unique form for spins that can tilt. On 60 random magnets with small cells, in the DFT code but with smearing, older PAW data and coarser k-meshes, the spin–orbit part in its multicollinear form, which we trust less, differed from the projected form's by a median of 21%, and had the other sign for 6. In the projected form, second variation came within 10% of self-consistent runs for 56 of the 58 of those that had both."}, "notes": ["The anisotropy is for 0 K, and includes the dipolar energy. We haven't tested the orbital moments against measurements.", "The remaining notes are on the crystal's structure and ground state.", "r²SCAN puts the magnetic metals Cr, Fe and Co too low in energy beside many of their compounds, so one that has been made can seem unstable, most of all where that element is among its competing phases.", "r²SCAN can give a metal moments that are too large, or that the real one lacks, and can choose the wrong order."], "caution": "Some of these results are doubtful; see the notes after them.", "values": {"anisotropy_constant_MJ_per_m3": -1.14, "anisotropy_energy_meV_per_magnetic_atom": -0.11, "easy_plane_at_right_angles_to": "c", "direction_is_clear_of_the_k_point_error": true, "orbital_moments_μB": {"spins along c": {"Fe": 0.048, "Co": 0.06}, "spins along a": {"Fe": 0.046, "Co": 0.071}}}, "structure": {"cell": {"a": 2.856, "c": 5.672}, "sites": [["Fe", "1a", 0, 0, 0], ["Co", "2h", 0.5, 0.5, 0.2391], ["Zn", "1b", 0, 0, 0.5]], "relaxed_in": "r²SCAN", "starting_structure": "a calculated one from the Alexandria database"}, "ground_state": {"method": "r²SCAN", "program": "dft", "energy_above_hull_meV_per_atom": 57, "magnetic_order": "antiferromagnetic"}, "notes_on_the_results": {"notes": ["In the calculated order, spins are parallel out to 2.86 Å, and opposed in all of the Co–Co pairs at 2.96 Å and in none at 3.94 Å. The real crystal's pattern can be another.", "Spin–orbit coupling is added to the collinear state by second variation. In r²SCAN the spin moments within atomic spheres are Fe ±2.98, Co ±1.60 μB. The magnetic atoms are taken to be those of Fe and Co.", "The spins lie in the plane at right angles to c. Along c they cost 0.110 meV per magnetic atom more, so K = −1.14 MJ/m³, to within about 0.05 from the k-points and how they are summed.", "In meV per magnetic atom, the energy along a less that along c is made of +0.005 from spin–orbit coupling in second variation with smearing, −0.007 from removing the smearing and −0.108 from the dipolar fields between the atoms (without a sample's shape). Half the change in each element's spin–orbit energy is Fe +0.030, Co −0.029, Zn +0.004. That splits what two elements cause together equally between them, and would add up to the first part if second order were exact. The shares leave out what removing the smearing adds, so they are at best a rough guide to which element causes the anisotropy.", "Orbital moments are means over a site's atoms, projected on orthogonalised (Löwdin) atomic orbitals, in second variation, and positive where parallel to the atom's spin.", "The elements' parts nearly cancel, so second variation may be far off a self-consistent result.", "The dipolar part is summed over the spin density of the run without spin–orbit coupling. It leaves out each atom's field on itself, taking an atom to be all the points that lie nearest to it. With touching spheres as the atoms, it would be −0.107 meV per magnetic atom, in place of −0.108.", "In its projected form, r²SCAN sees the spin density only along the direction that is being tested, so a tilt of the spins away from that direction has no exchange field.", "The finest k-mesh has 3,200 points. The directions' energies are summed on it by tetrahedra, which have no smearing but converge more slowly with the k-mesh. The density, the spin and orbital moments and the elements' shares have a Gaussian smearing of 0.1 eV. The PAW data and the cutoff, of 561 eV, are the defaults of the DFT code."]}, "run_times": {"this_property": ["r²SCAN single point (8 atoms, 400 k-points, spin-polarised): 19 s on 4 vCPUs (Intel Xeon).", "NumPy and SciPy, dipolar sum over the spin density: 4 s on 4 vCPUs (Intel Xeon).", "r²SCAN single point with force-theorem magnetic anisotropy, continued from the converged state (8 atoms, 400 k-points, 3,200-point k-mesh for the non-self-consistent bands, spin-polarised): 4.7 min on 4 vCPUs (Intel Xeon).", "Together these used 20 vCPU-minutes."]}}